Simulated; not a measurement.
{"formula": "GdIrBr6", "space_group": "C2", "property": "magnetic ordering temperature, exchange couplings and magnons", "method": {"name": "r²SCAN+rVV10 fit to collinear orders' energies, with a classical Monte Carlo", "program": "The DFT code and UppASD 6.0.2", "known_error": "Our tests had too few crystals with such spins to give its error."}, "notes": ["These values belong to the calculated collinear order, which may well not be the real one, and another order would have others.", "The couplings are from the energies of collinear orders, with the relaxed crystal held. 16 runs were made, in cells of up to 32 atoms. The k-meshes have 12 to 24 points.", "The model leaves out anisotropy, which can hold a collinear order against a small gain.", "The Curie–Weiss temperature is much rougher than an ordering temperature, and can have the wrong sign where couplings compete.", "A coupling's neighbours are the number of such pairs that an atom of its first site has, on average.", "With the same couplings, quantum spins S would have mean-field and Curie–Weiss temperatures (S + 1)/S times as large as these classical ones.", "The model leaves out the spins' dipolar energy, which matters where they order at a few kelvin.", "The values leave out spin–orbit coupling.", "The remaining notes are on the crystal's structure and ground state.", "The gap of a halide in r²SCAN+rVV10 is typically 25 to 35% too narrow, by our tests.", "r²SCAN+rVV10 can choose the wrong magnetic order, or give one to a crystal that really has none."], "caution": "Some of these results are doubtful; see the notes after them.", "values": {"curie_temperature_K": null, "mean_field_temperature_K": null, "curie_weiss_temperature_K": -0.33, "model_keeps_the_order": false, "magnon_bandwidth_meV": null, "mean_spins_with_what_they_induce_μB": {"Gd": 7.0}, "chief_couplings": [{"pair": "Gd–Gd", "distance_Å": 6.6, "neighbours": 4, "J_meV": -0.01}, {"pair": "Gd–Gd", "distance_Å": 6.62, "neighbours": 2, "J_meV": -0.01}, {"pair": "Gd–Gd", "distance_Å": 6.64, "neighbours": 2, "J_meV": 0.0}, {"pair": "Gd–Gd", "distance_Å": 7.69, "neighbours": 2, "J_meV": 0.0}, {"pair": "Gd–Gd", "distance_Å": 8.56, "neighbours": 4, "J_meV": 0.0}]}, "structure": {"cell": {"a": 6.617, "b": 11.421, "c": 6.64, "beta": 109.1}, "sites": [["Gd", "2a", 0, 0, 0], ["Ir", "2a", 0, 0.332, 0], ["Br", "4c", 0.2258, 0.3258, 0.7611], ["Br", "4c", 0.2216, 0.4866, 0.2438], ["Br", "4c", 0.2385, 0.1842, 0.2473]], "relaxed_in": "r²SCAN+rVV10", "starting_structure": "a calculated one from the Open Quantum Materials Database"}, "ground_state": {"method": "r²SCAN+rVV10", "program": "dft", "energy_above_hull_meV_per_atom": 50, "magnetic_order": "ferromagnetic", "kind_of_order_is_decided_in_this_method": false}, "notes_on_the_results": {"notes": ["They are fitted to E = −Σ J e·e over pairs of unit vectors, so a positive J favours parallel spins. There are 5 couplings, out to 8.6 Å, which take in those of longer bonds. The fit misses the energies by 0.00 meV per spin, where those energies span 0.06 meV per spin. One of the orders lies 0.06 meV per spin below the calculated order.", "All of one atom's couplings add up to: Gd −0.09 meV.", "Cooled in UppASD, the model ends in a spiral with a period of about 8.8 Å, 0.06 meV per spin below this order. In that state the Gd–Gd pairs at 6.60 Å that are parallel in this order have a mean cosine of −0.74, and the Gd–Gd pairs at 7.69 Å that are parallel in this order have a mean cosine of −0.91.", "In a classical Monte Carlo (UppASD) the cooled state orders at 0.08 K, against 0.15 K in mean field. Since that state isn't the collinear order that was calculated, neither of its temperatures is given as a value.", "The remaining notes are on the crystal's structure and ground state.", "The magnetic order is undecided, since the lowest states are too close to rank with confidence."]}, "run_times": {"this_property": ["r²SCAN+rVV10 single point, 14 runs (spin-polarised): from 10 s (16 atoms, 24 k-points) to 39 s (32 atoms, 12 k-points) on 16 vCPUs (Intel Xeon), summing to 4.6 min.", "r²SCAN+rVV10 single point, 2 runs (16 atoms, 18 k-points, spin-polarised): 20 to 42 s each on 4 vCPUs (Intel Xeon).", "UppASD, classical Heisenberg Monte Carlo temperature scan with the model's ground state (1 spin and 7 couplings per cell, supercells of some thousands of spins): 28 s on 16 vCPUs (AMD EPYC).", "Together these used 86 vCPU-minutes."]}}